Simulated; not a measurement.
{"formula": "MnBO3", "space_group": "C2/c", "property": "lattice thermal conductivity", "of": {"temperature_K": 300}, "method": {"name": "the phonons' Boltzmann equation with three-phonon, four-phonon and isotope scattering but none by spins, and wave-like tunnelling between branches, on forces from r²SCAN+U", "program": "The DFT code, phono3py 4.13 and FourPhonon 1.3, with our own scripts for the force constants", "known_error": "In our test of r²SCAN near 300 K on 44 crystals that are bonded in three dimensions, it lay typically 13% above single crystals' measured values and 50% above polycrystals', and one in ten was off by a factor of 2. None of those was a metal or a magnet, or held hydrogen."}, "notes": ["The conductivity is a mean over directions, for the perfect lattice as it is at 0 K, whether or not that survives to this temperature.", "The force constants were fitted to the forces in 142 randomly displaced supercells, with Born charges found by perturbation theory with PBEsol+U, on the crystal as relaxed in that, with a U of 3.9 eV on Mn.", "The forces are those of the ferromagnetic state that was calculated, at 0 K. Heat that the spins carry is left out, and so is their scattering of phonons. That scattering would lower the lattice's part, above all where the spins are disordered. In our test at 300 K, MnF₂, MnO and MnTe, and NiO and Fe₂O₃ with a U, came out at 0.7 to 1.4 times their measured conductivities, but Cr₂O₃ at 3.4 times.", "The strongest bonds set the cubic forces' share, which says little of a loosely held atom.", "The carriers' medians are weighted by the heat that each mode carries, and that of the free path needn't be the product of the other two. These medians follow whichever modes still carry the heat, so more scattering can raise them.", "The carriers' speed along a direction is only its part that way, and the figures that name no direction are of the mean.", "Branches are counted from the lowest at each wavevector.", "The phonons' mesh has 990 wavevectors, and a listed mode's share of the heat is that of all its equivalent wavevectors together. The modes nearest Γ also stand for the longer waves that the mesh misses, so their shares, and those of the lowest frequencies, depend on the mesh.", "Tunnelling between branches is in the conductivity, and is left out of the shares of the heat and of the medians.", "The grains' walls are taken to scatter every phonon. The values by axis within one grain include tunnelling.", "The crystal is taken as perfectly ordered, and any mixing of its elements on one kind of site, as in a solid solution, would usually lower the conductivity, and greatly if their masses differ widely.", "An element's sites are numbered in the order in which the structure lists them.", "The heat capacity and the diffusivity too are the vibrations' alone.", "Wavevectors q are in the reciprocal axes of the conventional cell.", "The remaining notes are on the crystal's structure and ground state.", "In our tests on oxides, the gap in r²SCAN with a U missed measured ones by 0.5 eV on average, and was about as often too wide as too narrow.", "r²SCAN+U can choose the wrong magnetic order, or give one to a crystal that really has none."], "structure": {"cell": {"a": 8.234, "b": 4.543, "c": 5.825, "beta": 122.88}, "sites": [["Mn", "4c", 0.25, 0.25, 0], ["B", "4e", 0, 0.2352, 0.25], ["O", "4e", 0, 0.5404, 0.25], ["O", "8f", 0.1507, 0.0871, 0.2653]], "relaxed_in": "r²SCAN+U (U = 1.7 eV on Mn)", "starting_structure": "a calculated one from the Materials Project"}, "values": {"conductivity_W_per_m_K": 16, "conductivity_by_axis_W_per_m_K": {"a": 12, "b": 21, "c": 8.6}, "principal_conductivities_W_per_m_K": [8.0, 18, 21], "isotopically_pure_conductivity_W_per_m_K": 16, "conductivity_in_100_nm_grains_W_per_m_K": 11, "conductivity_by_axis_within_one_100_nm_grain_W_per_m_K": {"a": 9.3, "b": 15, "c": 6.1}, "frequency_below_which_heat_is_carried_in_100_nm_grains_cm-1": {"50%": 155, "90%": 308}, "percent_of_heat_by_the_lowest_three_branches_in_100_nm_grains": 63, "lattice_thermal_diffusivity_mm2_per_s": 5.5, "isochoric_heat_capacity_MJ_per_m3_K": 2.81, "heat_carriers": {"median_free_path_nm": 23, "median_speed_km_per_s": 4.0, "median_lifetime_ps": 5.5, "percent_of_heat_capacity_that_carries_half_the_heat": 2.8}, "heat_carriers_along_the_best_direction": {"median_speed_km_per_s": 3.2, "median_lifetime_ps": 5.4, "percent_of_heat_capacity_that_carries_half_the_heat": 1.8}, "heat_carriers_along_the_worst_direction": {"median_speed_km_per_s": 2.4, "median_lifetime_ps": 5.4, "percent_of_heat_capacity_that_carries_half_the_heat": 1.4}, "frequency_below_which_heat_is_carried_cm-1": {"50%": 135, "90%": 271}, "percent_of_heat_by_frequency_cm-1": {"0 to 50": 8, "50 to 100": 26, "100 to 150": 24, "150 to 200": 18, "200 to 250": 11, "250 to 300": 5, "300 to 350": 3, "over 350": 5}, "percent_of_heat_by_branch": {"1": 18, "2": 27, "3": 26, "4": 6, "5": 4, "6": 3, "7 to 30": 16}, "modes_that_carry_the_most_heat": [{"branch": 3, "at": "q = (0, 1/11, 0)", "equivalent_wavevectors": 2, "frequency_cm-1": 69, "speed_km_per_s": 10, "lifetime_ps": 40, "percent_of_heat": 3.9}, {"branch": 3, "at": "q = (0, 0, 1/9)", "equivalent_wavevectors": 2, "frequency_cm-1": 54, "speed_km_per_s": 7.3, "lifetime_ps": 47, "percent_of_heat": 2.8}, {"branch": 3, "at": "q = (0, 1/11, 1/9)", "equivalent_wavevectors": 4, "frequency_cm-1": 86, "speed_km_per_s": 8.8, "lifetime_ps": 14, "percent_of_heat": 2.0}, {"branch": 2, "at": "q = (0, 1/11, 1/9)", "equivalent_wavevectors": 4, "frequency_cm-1": 50, "speed_km_per_s": 4.9, "lifetime_ps": 41, "percent_of_heat": 1.8}, {"branch": 2, "at": "q = (1/5, 1/11, 0)", "equivalent_wavevectors": 4, "frequency_cm-1": 59, "speed_km_per_s": 4.9, "lifetime_ps": 34, "percent_of_heat": 1.5}, {"branch": 3, "at": "q = (1/5, 0, 0)", "equivalent_wavevectors": 2, "frequency_cm-1": 79, "speed_km_per_s": 7.9, "lifetime_ps": 16, "percent_of_heat": 1.2}, {"branch": 3, "at": "q = (1/5, 1/11, −1/9)", "equivalent_wavevectors": 4, "frequency_cm-1": 87, "speed_km_per_s": 8.5, "lifetime_ps": 7.2, "percent_of_heat": 1.0}, {"branch": 2, "at": "q = (1/5, 1/11, −1/9)", "equivalent_wavevectors": 4, "frequency_cm-1": 55, "speed_km_per_s": 5.0, "lifetime_ps": 19, "percent_of_heat": 0.9}], "heat_capacity_weighted_anharmonic_linewidth_percent_of_frequency": 0.96, "cubic_forces_at_classical_thermal_displacements_percent_of_harmonic": 13, "four_phonon_percent_of_heat_carrying_phonons_scattering": 5, "tunnelling_percent_of_conductivity": 2}, "ground_state": {"method": "r²SCAN+U", "program": "dft", "energy_above_hull_meV_per_atom": 0, "magnetic_order": "ferromagnetic"}, "notes_on_the_results": {"notes": ["The direction of the lowest principal value lies 15° from c.", "The conductivity would be 5% higher without four-phonon scattering, and 1% higher in the relaxation-time approximation.", "Our own correction for the longest sound waves, which phono3py's mesh samples poorly, gives 9% of the conductivity.", "By the fitted force constants, the lowest optical mode at Γ is 191 cm⁻¹, moving the atoms mostly along a, with 82% of its kinetic energy on O (60% on O2 and 22% on O1) and 18% on B; and the lowest mode of the waves that double the cell, at q = (0, 0, 1/2), is 113 cm⁻¹, moving the atoms mostly along a, with 45% of its kinetic energy on O (32% on O2 and 13% on O1), 44% on Mn and 11% on B. A mode can be low because its atoms are heavy, so these shares needn't show which atom is held most loosely.", "A separate calculation of its harmonic spectrum, by frozen waves, found no imaginary mode at its own wavevectors.", "The remaining notes are on the crystal's structure and ground state.", "The gap depends on the magnetic order: on the k-points of the final runs in r²SCAN+U, an order with opposed spins at +7.6 meV per Mn has a gap about 0.5 eV wider than the given order's."]}, "run_times": {"this_property": ["Drawing of randomly displaced supercells: 2 s on 4 vCPUs (AMD EPYC).", "r²SCAN+U single point, 78 runs (spin-polarised): from 15 s (30 atoms, 24 k-points) to 2.8 min (50 atoms, 12 k-points) on 4 vCPUs, summing to 57 min.", "r²SCAN+U single point, 65 runs (spin-polarised): from 7 s (40 atoms, 12 k-points) to 1.9 min (50 atoms, 50 k-points) on 16 vCPUs, summing to 20 min.", "r²SCAN+U single point, 3 runs (50 atoms, spin-polarised): from 4 s to 4 s (both of those: 24 k-points) on one H100 GPU, summing to 12 s.", "PBEsol+U single point, 6 runs (10 atoms, spin-polarised): from 5 s (100 k-points) to 38 s (480 k-points) on 4 vCPUs, summing to 70 s.", "PBEsol+U search for the lowest filling of the orbitals, 2 runs (10 atoms, 30 k-points, spin-polarised, light settings): 3 s each on 4 vCPUs.", "PBEsol+U relaxation (10 atoms, 200 k-points, spin-polarised, 7 steps): 18 s on 4 vCPUs (Intel Xeon 6975P-C).", "PBEsol+U single point with band energies, 3 runs (10 atoms, 400 k-points, spin-polarised): from 18 s (bands at 15 k-points) to 30 s (bands at 376 k-points) on 4 vCPUs, summing to 67 s.", "PBEsol+U DFPT permittivity and Born charges with their ground state (10 atoms, 400 k-points, 1,600-point k-mesh for the field's response in a reduced basis, 2,800-point k-mesh for the sum of the electric susceptibility, spin-polarised): 5.3 min on 16 vCPUs (AMD EPYC).", "phono3py and FourPhonon, phonon Boltzmann transport with three-phonon scattering and randomly sampled four-phonon processes, after a fit of force constants to given forces (10 atoms, 990 three-phonon q-points): 4.1 min on 16 vCPUs (AMD EPYC).", "Together these used 12 vCPU-hours and 12 s of an H100."]}}